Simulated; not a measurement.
{"formula": "CsNaAg2Po2", "space_group": "P-3m1", "property": "effective masses", "method": {"name": "r²SCAN+rVV10 without spin–orbit coupling or phonons, as the bare bands' conductivity masses, averaged over each edge's carriers at 300 K", "program": "The DFT code and BoltzTraP2 26.3.1", "known_error": "In our tests on two lead chalcogenides, of whose gaps spin–orbit coupling takes much, masses without it were about four times the measured ones or more."}, "notes": ["A carrier's mass is the harmonic mean over directions.", "The distance to the next band is the least at one k-point, among the states within 0.1 eV of the edge.", "Spin–orbit coupling splits a degenerate valence top, and can make the holes' density-of-states mass lighter.", "The remaining notes are on the crystal's structure and ground state.", "Nearly all the compounds of Po from which the hull is built are copies of like elements' compounds, so a missing competing phase is likelier than usual.", "Without spin–orbit coupling, the gap in r²SCAN+rVV10 of a compound of Pb, Bi or Po can be far wider than the real one, as it is in PbTe and Bi₂Te₃.", "With spin–orbit coupling a gap in r²SCAN+rVV10 is usually too narrow, so it needn't be nearer the real one than the gap without."], "caution": "Some of these results are doubtful; see the notes after them.", "structure": {"cell": {"a": 4.944, "c": 9.112}, "sites": [["Cs", "1a", 0, 0, 0], ["Na", "1b", 0, 0, 0.5], ["Ag", "2d", "1/3", "2/3", 0.3588], ["Po", "2d", "1/3", "2/3", 0.7113]], "relaxed_in": "r²SCAN+rVV10", "starting_structure": "a guess, made by putting other elements into another crystal's structure, with its cell estimated from like compounds, by learned potentials and a fit to DFT's volumes"}, "values": {"electron_mass_mₑ": 0.061, "electron_masses_by_direction_mₑ": {"in the ab plane": 0.048, "along c": 0.14}, "electron_density_of_states_mass_mₑ": 0.06, "effective_density_of_conduction_states_at_300_K_per_cm3": 3.7e+17, "conduction_bottom_at": "Γ", "distance_to_the_next_conduction_band_eV": 0.39, "hole_mass_mₑ": 0.43, "hole_masses_by_direction_mₑ": {"in the ab plane": 0.31, "along c": 1.8}, "hole_density_of_states_mass_mₑ": 0.88, "effective_density_of_valence_states_at_300_K_per_cm3": 2.1e+19, "valence_top_at": "Γ", "distance_to_the_next_valence_band_eV": 0.0}, "ground_state": {"method": "r²SCAN+rVV10", "program": "dft", "energy_above_hull_meV_per_atom": 15, "magnetic_order": "none"}, "notes_on_the_results": {"notes": ["Spin–orbit coupling, which is left out, takes much of HSE06's gap, so the real masses may be far from these, and even several times lighter.", "Two bands meet at the valence top, to within 5 meV.", "With spin–orbit coupling HSE06 leaves little or no gap, so the real crystal may be a semimetal without these band edges."]}, "run_times": {"this_property": ["r²SCAN+rVV10 single point with band energies, 4 runs (6 atoms, 196 k-points): from 28 s (bands at 44 k-points) to 39 s (bands at 106 k-points) on 4 vCPUs (Intel Xeon), summing to 2.3 min.", "r²SCAN+rVV10 single point with band energies, 2 runs (6 atoms, 196 k-points, bands at 320 k-points): 10 to 19 s each on 16 vCPUs.", "BoltzTraP2, band interpolation and Boltzmann transport (6 atoms, 5 bands, 307 irreducible k-points): 21 s on 4 vCPUs (AMD EPYC).", "Together these used 18 vCPU-minutes."]}}